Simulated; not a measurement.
{"formula": "CeFe4P12", "space_group": "Im-3", "property": "the gap and the moments in a hybrid functional", "method": {"name": "a hybrid functional, starting from the crystal as relaxed in r²SCAN", "program": "dft", "settings": {"hybrid": "r2SCANh"}, "run_in": "r²SCANh", "as_run": ["The DFT code calculated the crystal as relaxed in r²SCAN, with no atom moved, in r²SCANh, which has 10% exact exchange at every range, with the rest of exchange and correlation from r²SCAN."], "in_general": "Bands and any moments are made self-consistent in the hybrid from the ground state's magnetic order, with atoms held and without spin–orbit coupling. The less a crystal screens, the more exact exchange it needs. In our tests against 125 nonmagnetic solids' measured gaps, HSE06 was mostly nearer where PBE0 gave under 5 eV, which averaged 0.5 too wide. PBE0 was nearer above. Beyond 6.5 eV both fell short. The DFT code gives the levels and the moments, and our own scripts find the band edges among them.", "caveats": ["If this gap lies between the filled and the empty d levels of Fe, a hybrid may overstate it, since in pyrite HSE06 sets such levels over 1 eV farther apart than GW does (Zhang and Jiang, 2021, Front. Chem. 9, 747972)."]}, "notes": ["The DFT code calculated the crystal as relaxed in r²SCAN, with no atom moved, in r²SCANh, which has 10% exact exchange at every range, with the rest of exchange and correlation from r²SCAN."], "structure": {"cell": {"a": 7.761}, "sites": [["Ce", "2a", 0, 0, 0], ["Fe", "8c", 0.25, 0.25, 0.25], ["P", "24g", 0, 0.151, 0.3513]], "relaxed_in": "r²SCAN", "starting_structure": "a calculated one from the Materials Project"}, "values": {"band_gap_by_r²SCANh_in_eV": 1.14}, "notes_on_the_results": {"notes": ["Band gap (r²SCANh): 1.14 eV, indirect, from Γ to a point near k = (0.5, 0.25, 0.25). The least direct gap is 1.20 eV, at Γ. If this gap lies between the filled and the empty d levels of Fe, a hybrid may overstate it, since in pyrite HSE06 sets such levels over 1 eV farther apart than GW does (Zhang and Jiang, 2021, Front. Chem. 9, 747972). r²SCAN's own gap is 0.55 eV, from Γ to a point near k = (0.46, 0, 0.32), and its least direct gap is 0.60 eV. Here k is in the reciprocal axes of the conventional cell."]}, "run_times": {"this_calculation": ["r²SCANh single point (17 atoms, 4×4×4 k-mesh): 19 s on 16 vCPUs (AMD EPYC).", "r²SCANh single point with band energies (17 atoms, 4×4×4 k-mesh, bands at 1 k-point): 24 s on 16 vCPUs (AMD EPYC).", "Together these used 11 vCPU-minutes."]}}